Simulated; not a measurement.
{"material": "amorphous Y₀.₇La₀.₃O₁.₀₉N₀.₂₇ on Si", "family": "amorphous insulators on silicon, germanium and other cubic channels", "design": {"channel": "Si", "host": "Y", "guest": "La", "share": 0.3, "nitrogen": 0.2}, "what": "one periodic stack of amorphous Y₀.₇La₀.₃O₁.₀₉N₀.₂₇ and Si(001), with two interfaces", "formula": "La14Y32N16O61Si88", "method": "A stack is periodic, with two abrupt interfaces on Si(001), and has no native oxide, interlayer, hydrogen or fixed charge. The insulator has just enough extra anions to take the electrons of the faces' cut bonds. The insulator was melted and quenched between the faces by the learned potential PET-MAD, with every mass set to 25 u, under restraints that keep the channel whole, its back bonds free of anions, the anions apart and the film unpolarised. Then r²SCAN relaxed it for up to about eight steps at one k-point, with the channel's inner planes held, and lined up the two sides by the potentials at their atoms. The insulator's edges are medians over 6 cells of the glass alone, which PET-MAD quenched and r²SCAN relaxed. They are from PBE0 with 1/ε∞ of exact exchange, in one snapshot of PET-MAD's zero-point and 300 K vibrations. The channel's edges are HSE06's at r²SCAN's lattice, with the valence edge raised as spin–orbit coupling raises r²SCAN's. The code is our DFT code, but for the channel's lattice and spin–orbit shift and the glass's ε∞, which are VASP's.", "check_against_measurements": {"summary": "This method failed its check, against internal photoemission from one group on 12 channels and photoemission from seven groups on silicon. Between channels, a change in the insulator's conduction edge over the channel's valence edge was 0.68 eV off (root mean square), where 0.5 was allowed and predicting no change gives 0.70. A change of insulator was 0.69 eV off for electrons, against 0.64, and 0.87 for holes, against 0.92. Without silica, both were about twice as far off as predicting no change. Against internal photoemission, the conduction edges of insulators other than silica lay 0.5 eV too low on silicon, on average, and 0.5 eV too high on germanium. Barriers for holes were 0.7 eV too high on average, and Al₂O₃'s and HfO₂'s on silicon 0.9 to 2.3 eV too high. Nine of the alloy channels weren't compared, SiGe among them. The channel's gap, which the barrier for electrons subtracts, is unchecked, as are the density, the permittivity and the bonds.", "properties": {}}, "caveats": ["The potential feels no long-range field, and it sets where the ions near the interface end up, and so the interface's dipole. Melting eight pairs again in r²SCAN moved their mean barriers by up to 0.7 eV, and the standard errors leave that out.", "A stack has a gap if r²SCAN gives it over 0.3 eV at its one k-point. The others are averaged in, and the mean is unsound if they are the majority.", "By our own rule, a cell is partly crystallised if its cations' strongest Bragg peak is over half a perfect crystal's. Glassy ones have 0.15 to 0.4 of it, and some lie between.", "The hybrid's gaps of these glasses can miss those of real films by about 2 eV either way. Silica's is 9.9 eV against a measured 8.9 (Afanas'ev and Stesmans, 2000)."], "against_photoemission": "This very pair wasn't compared. In the check's Y₂O₃ on Si, the insulator's conduction edge over the channel's valence edge is 0.13 eV below the median of 2 series of measurements (whose values span 0.4 eV), and the barrier for holes is 0.14 eV below the median of 2 series of measurements (whose values span 0.8 eV). Nitrogen moves the valence edge, and this design may miss by another amount.", "this_stack": {"electron_barrier_ev": 1.142, "hole_barrier_ev": 1.483, "r2scan_gap_at_one_k_point_ev": 1.05}, "mean_of_all_stacks": {"electron_barrier_ev": 1.374, "hole_barrier_ev": 1.248, "percent_with_a_gap": 70.0}, "partly_crystallised": false, "strongest_bragg_peak_of_the_cations": 0.263, "mean_atom_of_the_channel_faces": {"bonds_to_insulator_anions": 2.0, "bonds_to_insulator_cations": 0.0, "bonds_along_the_face": 0.0, "share_with_under_four_bonds": 0.0}, "largest_force_left_ev_angstrom": 0.079, "quench_ps": 14.1, "structure_from_learned_potential": {"lattice_angstrom": [[10.88, 0.0, 0.0], [0.0, 10.88, 0.0], [0.0, 0.0, 33.036]], "sites_fractional": [["Si", 0.0329, 0.0196, 0.4133], ["Si", 0.2322, 0.2322, 0.4118], ["Si", 0.9799, 0.4816, 0.4086], ["Si", 0.2944, 0.7802, 0.4147], ["Si", 0.4877, 0.9845, 0.4156], ["Si", 0.7937, 0.2593, 0.4148], ["Si", 0.5293, 0.537, 0.4126], ["Si", 0.7381, 0.7288, 0.4101], ["Si", 0.1299, 0.3767, 0.3697], ["Si", 0.3777, 0.1219, 0.3728], ["Si", 0.1387, 0.8751, 0.3729], ["Si", 0.3831, 0.6315, 0.3697], ["Si", 0.6316, 0.3714, 0.3761], ["Si", 0.8854, 0.1188, 0.3708], ["Si", 0.6309, 0.8808, 0.372], ["Si", 0.8741, 0.6224, 0.368], ["Si", 0.0027, 0.2508, 0.3291], ["Si", 0.253, 0.0025, 0.3295], ["Si", 0.005, 0.7526, 0.3306], ["Si", 0.2543, 0.5046, 0.3296], ["Si", 0.5028, 0.2513, 0.3322], ["Si", 0.7527, 0.002, 0.3296], ["Si", 0.5061, 0.7569, 0.3292], ["Si", 0.7471, 0.4956, 0.3295], ["Si", 0.125, 0.125, 0.2882], ["Si", 0.375, 0.375, 0.2882], ["Si", 0.125, 0.625, 0.2882], ["Si", 0.375, 0.875, 0.2882], ["Si", 0.625, 0.125, 0.2882], ["Si", 0.875, 0.375, 0.2882], ["Si", 0.625, 0.625, 0.2882], ["Si", 0.875, 0.875, 0.2882], ["Si", 0.0, 0.0, 0.247], ["Si", 0.25, 0.25, 0.247], ["Si", 0.0, 0.5, 0.247], ["Si", 0.25, 0.75, 0.247], ["Si", 0.5, 0.0, 0.247], ["Si", 0.75, 0.25, 0.247], ["Si", 0.5, 0.5, 0.247], ["Si", 0.75, 0.75, 0.247], ["Si", 0.125, 0.375, 0.2058], ["Si", 0.375, 0.125, 0.2058], ["Si", 0.125, 0.875, 0.2058], ["Si", 0.375, 0.625, 0.2058], ["Si", 0.625, 0.375, 0.2058], ["Si", 0.875, 0.125, 0.2058], ["Si", 0.625, 0.875, 0.2058], ["Si", 0.875, 0.625, 0.2058], ["Si", 0.0, 0.25, 0.1647], ["Si", 0.25, 0.0, 0.1647], ["Si", 0.0, 0.75, 0.1647], ["Si", 0.25, 0.5, 0.1647], ["Si", 0.5, 0.25, 0.1647], ["Si", 0.75, 0.0, 0.1647], ["Si", 0.5, 0.75, 0.1647], ["Si", 0.75, 0.5, 0.1647], ["Si", 0.125, 0.125, 0.1235], ["Si", 0.375, 0.375, 0.1235], ["Si", 0.125, 0.625, 0.1235], ["Si", 0.375, 0.875, 0.1235], ["Si", 0.625, 0.125, 0.1235], ["Si", 0.875, 0.375, 0.1235], ["Si", 0.625, 0.625, 0.1235], ["Si", 0.875, 0.875, 0.1235], ["Si", 0.9969, 0.0011, 0.0818], ["Si", 0.248, 0.2535, 0.0815], ["Si", 0.0005, 0.4988, 0.0819], ["Si", 0.25, 0.7478, 0.0834], ["Si", 0.5053, 0.9963, 0.0814], ["Si", 0.7504, 0.249, 0.083], ["Si", 0.499, 0.4993, 0.0819], ["Si", 0.7508, 0.7505, 0.0798], ["Si", 0.1244, 0.3785, 0.0379], ["Si", 0.3753, 0.1249, 0.0432], ["Si", 0.1236, 0.8722, 0.0433], ["Si", 0.3693, 0.6208, 0.0409], ["Si", 0.6272, 0.3739, 0.042], ["Si", 0.8721, 0.1269, 0.0401], ["Si", 0.6332, 0.8789, 0.036], ["Si", 0.8736, 0.6169, 0.0395], ["Si", 0.9782, 0.2674, 0.999], ["Si", 0.265, 0.9822, 0.0035], ["Si", 0.0165, 0.7306, 0.0023], ["Si", 0.2245, 0.5258, 0.9944], ["Si", 0.5147, 0.2338, 0.0025], ["Si", 0.7352, 0.0397, 0.9913], ["Si", 0.4805, 0.761, 0.0014], ["Si", 0.7688, 0.47, 0.9975], ["O", 0.5211, 0.8851, 0.8918], ["Y", 0.9402, 0.4867, 0.823], ["N", 0.7896, 0.0111, 0.9443], ["Y", 0.0347, 0.8872, 0.6419], ["N", 0.5069, 0.7057, 0.9546], ["O", 0.1446, 0.8646, 0.7046], ["N", 0.7853, 0.754, 0.882], ["O", 0.223, 0.7086, 0.4518], ["O", 0.821, 0.7924, 0.4461], ["O", 0.4353, 0.2159, 0.5216], ["Y", 0.6917, 0.9488, 0.5741], ["O", 0.0431, 0.5005, 0.8793], ["N", 0.0997, 0.4266, 0.6719], ["N", 0.9869, 0.6984, 0.8206], ["O", 0.7544, 0.0344, 0.8237], ["O", 0.2855, 0.2674, 0.596], ["Y", 0.1166, 0.1703, 0.6109], ["O", 0.7538, 0.1638, 0.5901], ["O", 0.1238, 0.1348, 0.4234], ["O", 0.3527, 0.3923, 0.8044], ["Y", 0.3703, 0.5504, 0.7592], ["La", 0.6688, 0.9943, 0.7605], ["Y", 0.2453, 0.2311, 0.9487], ["O", 0.2784, 0.4696, 0.9518], ["Y", 0.5058, 0.4993, 0.9428], ["O", 0.3329, 0.7188, 0.7983], ["Y", 0.959, 0.672, 0.9049], ["La", 0.5057, 0.7057, 0.8451], ["Y", 0.6779, 0.8303, 0.9305], ["La", 0.824, 0.2854, 0.7633], ["Y", 0.1437, 0.3774, 0.7355], ["N", 0.6184, 0.8853, 0.5119], ["Y", 0.3945, 0.2086, 0.749], ["O", 0.1687, 0.5802, 0.7458], ["La", 0.2253, 0.6737, 0.5562], ["O", 0.0228, 0.08, 0.6643], ["La", 0.9993, 0.7246, 0.7522], ["O", 0.2985, 0.6803, 0.8781], ["O", 0.1883, 0.1766, 0.7423], ["O", 0.4474, 0.2971, 0.9638], ["O", 0.0597, 0.8406, 0.8913], ["O", 0.2735, 0.2978, 0.4542], ["Y", 0.7476, 0.9759, 0.4709], ["Y", 0.4806, 0.9997, 0.647], ["O", 0.13, 0.9737, 0.5932], ["O", 0.7662, 0.1971, 0.4591], ["O", 0.3749, 0.7815, 0.5294], ["O", 0.4899, 0.4934, 0.8779], ["La", 0.5436, 0.2552, 0.5831], ["N", 0.3619, 0.3899, 0.7111], ["O", 0.5276, 0.8873, 0.7995], ["O", 0.1219, 0.6341, 0.9815], ["N", 0.5876, 0.8323, 0.6391], ["O", 0.0378, 0.5472, 0.4486], ["La", 0.3255, 0.8427, 0.923], ["La", 0.3449, 0.8789, 0.7514], ["O", 0.0572, 0.7835, 0.5235], ["Y", 0.908, 0.4936, 0.6795], ["O", 0.5881, 0.1721, 0.6587], ["O", 0.573, 0.1998, 0.8633], ["O", 0.0837, 0.9385, 0.7914], ["La", 0.5818, 0.368, 0.6891], ["Y", 0.7652, 0.7782, 0.6688], ["Y", 0.0056, 0.9927, 0.9356], ["O", 0.7986, 0.3219, 0.6898], ["O", 0.2836, 0.9554, 0.8616], ["Y", 0.8417, 0.2221, 0.5342], ["O", 0.2381, 0.2539, 0.8859], ["Y", 0.423, 0.9954, 0.5228], ["N", 0.218, 0.023, 0.9567], ["La", 0.2547, 0.4642, 0.8694], ["La", 0.5514, 0.2901, 0.4729], ["O", 0.9505, 0.7934, 0.9634], ["Y", 0.0602, 0.9952, 0.5291], ["Y", 0.4746, 0.0298, 0.8471], ["O", 0.8559, 0.0873, 0.7333], ["O", 0.5004, 0.4452, 0.6311], ["Y", 0.0193, 0.7521, 0.463], ["O", 0.7029, 0.5099, 0.956], ["N", 0.0409, 0.206, 0.5512], ["O", 0.4527, 0.4958, 0.4541], ["O", 0.994, 0.9627, 0.4572], ["N", 0.2872, 0.6246, 0.6255], ["O", 0.3864, 0.7035, 0.709], ["N", 0.4069, 0.8662, 0.4367], ["Y", 0.4829, 0.6577, 0.6509], ["O", 0.5981, 0.2622, 0.7628], ["O", 0.4638, 0.0251, 0.7203], ["Y", 0.5552, 0.3689, 0.8264], ["O", 0.2376, 0.4818, 0.5195], ["O", 0.5494, 0.0672, 0.452], ["O", 0.2363, 0.0621, 0.5127], ["O", 0.6686, 0.5915, 0.6873], ["O", 0.6178, 0.1356, 0.9867], ["O", 0.6648, 0.3261, 0.5276], ["Y", 0.1759, 0.7923, 0.837], ["Y", 0.1785, 0.6513, 0.681], ["N", 0.5095, 0.0403, 0.5827], ["O", 0.5606, 0.5608, 0.7911], ["Y", 0.2446, 0.5027, 0.4574], ["O", 0.8411, 0.9228, 0.6289], ["O", 0.3741, 0.8744, 0.9955], ["N", 0.6298, 0.6396, 0.4315], ["O", 0.3535, 0.1015, 0.8011], ["O", 0.038, 0.2056, 0.9587], ["O", 0.8749, 0.3687, 0.9842], ["Y", 0.2349, 0.262, 0.5258], ["La", 0.806, 0.1324, 0.6566], ["O", 0.8427, 0.0231, 0.526], ["Y", 0.2946, 0.4155, 0.6414], ["Y", 0.0565, 0.0395, 0.73], ["Y", 0.7066, 0.6206, 0.7515], ["O", 0.8877, 0.3731, 0.4248], ["O", 0.9674, 0.0697, 0.8742], ["Y", 0.5161, 0.7378, 0.4853], ["Y", 0.8937, 0.8882, 0.8435], ["La", 0.7759, 0.1777, 0.879], ["N", 0.9642, 0.6958, 0.6698], ["La", 0.1588, 0.133, 0.8314], ["N", 0.8795, 0.5146, 0.7501], ["O", 0.7718, 0.3601, 0.8315], ["O", 0.031, 0.3217, 0.7955], ["O", 0.77, 0.8077, 0.7376]]}, "structure_after_r2scan": {"lattice_angstrom": [[10.88, 0.0, 0.0], [0.0, 10.88, 0.0], [0.0, 0.0, 33.036]], "sites_fractional": [["Si", 0.0299, 0.0209, 0.4126], ["Si", 0.2281, 0.2326, 0.411], ["Si", 0.9761, 0.4815, 0.4085], ["Si", 0.2892, 0.7804, 0.414], ["Si", 0.4827, 0.9846, 0.4148], ["Si", 0.7887, 0.261, 0.4139], ["Si", 0.5254, 0.5373, 0.4122], ["Si", 0.7348, 0.729, 0.41], ["Si", 0.1269, 0.3777, 0.3694], ["Si", 0.3742, 0.1225, 0.3723], ["Si", 0.1362, 0.8766, 0.3724], ["Si", 0.3804, 0.6318, 0.3696], ["Si", 0.6286, 0.3723, 0.3758], ["Si", 0.8824, 0.12, 0.3706], ["Si", 0.6287, 0.8813, 0.3722], ["Si", 0.8719, 0.6231, 0.368], ["Si", 0.0015, 0.2502, 0.3288], ["Si", 0.2517, 0.0024, 0.3289], ["Si", 0.0041, 0.7519, 0.3305], ["Si", 0.2534, 0.5042, 0.3293], ["Si", 0.5015, 0.2506, 0.3318], ["Si", 0.7514, 0.001, 0.3294], ["Si", 0.505, 0.7564, 0.3291], ["Si", 0.7463, 0.4951, 0.3294], ["Si", 0.125, 0.125, 0.2882], ["Si", 0.375, 0.375, 0.2882], ["Si", 0.125, 0.625, 0.2882], ["Si", 0.375, 0.875, 0.2882], ["Si", 0.625, 0.125, 0.2882], ["Si", 0.875, 0.375, 0.2882], ["Si", 0.625, 0.625, 0.2882], ["Si", 0.875, 0.875, 0.2882], ["Si", 0.0, 0.0, 0.247], ["Si", 0.25, 0.25, 0.247], ["Si", 0.0, 0.5, 0.247], ["Si", 0.25, 0.75, 0.247], ["Si", 0.5, 0.0, 0.247], ["Si", 0.75, 0.25, 0.247], ["Si", 0.5, 0.5, 0.247], ["Si", 0.75, 0.75, 0.247], ["Si", 0.125, 0.375, 0.2058], ["Si", 0.375, 0.125, 0.2058], ["Si", 0.125, 0.875, 0.2058], ["Si", 0.375, 0.625, 0.2058], ["Si", 0.625, 0.375, 0.2058], ["Si", 0.875, 0.125, 0.2058], ["Si", 0.625, 0.875, 0.2058], ["Si", 0.875, 0.625, 0.2058], ["Si", 0.0, 0.25, 0.1647], ["Si", 0.25, 0.0, 0.1647], ["Si", 0.0, 0.75, 0.1647], ["Si", 0.25, 0.5, 0.1647], ["Si", 0.5, 0.25, 0.1647], ["Si", 0.75, 0.0, 0.1647], ["Si", 0.5, 0.75, 0.1647], ["Si", 0.75, 0.5, 0.1647], ["Si", 0.125, 0.125, 0.1235], ["Si", 0.375, 0.375, 0.1235], ["Si", 0.125, 0.625, 0.1235], ["Si", 0.375, 0.875, 0.1235], ["Si", 0.625, 0.125, 0.1235], ["Si", 0.875, 0.375, 0.1235], ["Si", 0.625, 0.625, 0.1235], ["Si", 0.875, 0.875, 0.1235], ["Si", 0.9955, 0.0025, 0.0819], ["Si", 0.2474, 0.2538, 0.0815], ["Si", 0.9984, 0.4999, 0.0821], ["Si", 0.2503, 0.7477, 0.084], ["Si", 0.5037, 0.9969, 0.0812], ["Si", 0.7502, 0.2483, 0.0831], ["Si", 0.4978, 0.4999, 0.082], ["Si", 0.7485, 0.7522, 0.0799], ["Si", 0.1211, 0.3774, 0.0385], ["Si", 0.3724, 0.1247, 0.0428], ["Si", 0.1254, 0.8745, 0.0449], ["Si", 0.3663, 0.6199, 0.041], ["Si", 0.6243, 0.3724, 0.0427], ["Si", 0.8689, 0.125, 0.0393], ["Si", 0.6292, 0.8785, 0.0353], ["Si", 0.8704, 0.6186, 0.0399], ["Si", 0.9737, 0.2686, 0.9991], ["Si", 0.2615, 0.9823, 0.003], ["Si", 0.0181, 0.7341, 0.0051], ["Si", 0.2197, 0.5245, 0.9953], ["Si", 0.5124, 0.2339, 0.0024], ["Si", 0.7305, 0.0388, 0.9904], ["Si", 0.4727, 0.7611, 0.0014], ["Si", 0.7635, 0.47, 0.9987], ["O", 0.5173, 0.8782, 0.89], ["Y", 0.9189, 0.511, 0.8208], ["N", 0.783, 0.0085, 0.9433], ["Y", 0.0252, 0.8915, 0.6398], ["N", 0.4966, 0.7047, 0.9545], ["O", 0.1365, 0.869, 0.6996], ["N", 0.783, 0.7397, 0.8881], ["O", 0.2166, 0.7093, 0.451], ["O", 0.8148, 0.7923, 0.4467], ["O", 0.4262, 0.2181, 0.5209], ["Y", 0.682, 0.9532, 0.5728], ["O", 0.0411, 0.5266, 0.8736], ["N", 0.0879, 0.4331, 0.6722], ["N", 0.9612, 0.7223, 0.8145], ["O", 0.7205, 0.0223, 0.8269], ["O", 0.2752, 0.2707, 0.595], ["Y", 0.1081, 0.1721, 0.6088], ["O", 0.7471, 0.1727, 0.5892], ["O", 0.1207, 0.1354, 0.4238], ["O", 0.3405, 0.3909, 0.8025], ["Y", 0.3594, 0.5518, 0.7572], ["La", 0.6578, 0.0009, 0.7569], ["Y", 0.2401, 0.231, 0.9487], ["O", 0.2704, 0.4676, 0.9524], ["Y", 0.4965, 0.4994, 0.9422], ["O", 0.3206, 0.7127, 0.7981], ["Y", 0.9565, 0.6693, 0.9125], ["La", 0.4887, 0.6982, 0.8435], ["Y", 0.6657, 0.8248, 0.9319], ["La", 0.8165, 0.2987, 0.7618], ["Y", 0.1352, 0.3838, 0.7357], ["N", 0.6113, 0.8865, 0.5106], ["Y", 0.3865, 0.2111, 0.7478], ["O", 0.1564, 0.5868, 0.7444], ["La", 0.2178, 0.6748, 0.5542], ["O", 0.0169, 0.0851, 0.6634], ["La", 0.9832, 0.7393, 0.7471], ["O", 0.2873, 0.6785, 0.8778], ["O", 0.1797, 0.1816, 0.7467], ["O", 0.4432, 0.2977, 0.9641], ["O", 0.0485, 0.8342, 0.8911], ["O", 0.2713, 0.2991, 0.453], ["Y", 0.7412, 0.9773, 0.4697], ["Y", 0.4695, 0.0033, 0.6455], ["O", 0.1212, 0.9771, 0.5913], ["O", 0.7588, 0.1981, 0.4579], ["O", 0.3685, 0.783, 0.5283], ["O", 0.4791, 0.4903, 0.8768], ["La", 0.5348, 0.26, 0.5819], ["N", 0.3511, 0.3908, 0.7095], ["O", 0.5278, 0.8715, 0.7941], ["O", 0.1167, 0.6334, 0.9825], ["N", 0.5744, 0.8361, 0.636], ["O", 0.032, 0.547, 0.4488], ["La", 0.3176, 0.8437, 0.9209], ["La", 0.3335, 0.8791, 0.7519], ["O", 0.049, 0.7855, 0.5228], ["Y", 0.8951, 0.5017, 0.6788], ["O", 0.58, 0.1734, 0.6583], ["O", 0.5666, 0.2009, 0.8635], ["O", 0.1193, 0.9332, 0.7846], ["La", 0.5725, 0.3721, 0.6874], ["Y", 0.7536, 0.7806, 0.6638], ["Y", 0.9991, 0.995, 0.9344], ["O", 0.789, 0.3285, 0.6877], ["O", 0.2806, 0.9474, 0.8585], ["Y", 0.8329, 0.2258, 0.5325], ["O", 0.2278, 0.2521, 0.8859], ["Y", 0.4152, 0.9982, 0.5214], ["N", 0.2111, 0.0226, 0.9564], ["La", 0.2446, 0.4597, 0.8669], ["La", 0.5424, 0.2911, 0.4719], ["O", 0.9562, 0.803, 0.9666], ["Y", 0.0512, 0.998, 0.5276], ["Y", 0.4942, 0.0221, 0.8445], ["O", 0.8559, 0.094, 0.7363], ["O", 0.4885, 0.4465, 0.6297], ["Y", 0.0122, 0.7521, 0.4624], ["O", 0.6933, 0.5091, 0.9578], ["N", 0.0327, 0.2106, 0.5496], ["O", 0.4473, 0.4974, 0.4535], ["O", 0.9881, 0.9633, 0.4562], ["N", 0.2759, 0.6271, 0.6241], ["O", 0.3804, 0.701, 0.708], ["N", 0.4009, 0.8671, 0.436], ["Y", 0.4709, 0.6603, 0.6488], ["O", 0.5894, 0.2601, 0.762], ["O", 0.45, 0.0285, 0.7182], ["Y", 0.547, 0.3667, 0.8251], ["O", 0.2307, 0.4829, 0.5182], ["O", 0.5434, 0.0677, 0.4511], ["O", 0.2275, 0.0641, 0.5114], ["O", 0.6561, 0.5974, 0.6843], ["O", 0.615, 0.1367, 0.9856], ["O", 0.6566, 0.3308, 0.5262], ["Y", 0.1592, 0.7844, 0.8355], ["Y", 0.1672, 0.6549, 0.6794], ["N", 0.5018, 0.0446, 0.5812], ["O", 0.5499, 0.5573, 0.7887], ["Y", 0.2391, 0.5037, 0.456], ["O", 0.8316, 0.93, 0.6269], ["O", 0.3696, 0.8753, 0.9945], ["N", 0.6254, 0.6401, 0.4307], ["O", 0.3681, 0.0985, 0.8006], ["O", 0.032, 0.2088, 0.9582], ["O", 0.8721, 0.3723, 0.9846], ["Y", 0.2268, 0.2643, 0.5244], ["La", 0.7988, 0.1384, 0.655], ["O", 0.8336, 0.0272, 0.5249], ["Y", 0.2825, 0.4191, 0.6404], ["Y", 0.0541, 0.0453, 0.7284], ["Y", 0.6838, 0.6399, 0.7483], ["O", 0.8842, 0.3729, 0.4247], ["O", 0.9578, 0.0635, 0.8714], ["Y", 0.5098, 0.7387, 0.4845], ["Y", 0.8691, 0.8764, 0.8478], ["La", 0.7704, 0.1772, 0.8769], ["N", 0.9532, 0.7011, 0.6662], ["La", 0.1735, 0.1174, 0.8302], ["N", 0.8553, 0.5344, 0.748], ["O", 0.76, 0.3659, 0.8305], ["O", 0.0102, 0.3507, 0.7916], ["O", 0.7581, 0.8215, 0.7303]]}, "definitions": "The barrier for holes is the channel's valence edge less the insulator's, and that for electrons is the insulator's conduction edge less the channel's. By our own rule, the glass's valence edge passes over one filled level for every 20 anions, which in oxides usually puts it 0.2 to 0.7 eV under the highest, and with nitrogen can put it further. Its conduction edge passes over up to as many empty levels that are spread over fewer than ten atoms.", "run_times": ["r²SCAN and HSE06 on the channel's crystal in our DFT code (8 atoms): 26 s on 16 vCPUs (Intel Xeon).", "melt, quench and vibrations of the glass with PET-MAD, 6 runs (97 atoms): 1,737 to 1,925 s each on 4 vCPUs (AMD EPYC).", "r²SCAN relaxation of the glass in our DFT code, 6 runs (97 atoms): 160 to 676 s each on 16 vCPUs (AMD EPYC, Intel Xeon).", "levels of the glass in our DFT code, once with HSE06 and twice with dielectric-dependent PBE0, 6 runs (97 atoms): 251 to 641 s each on 16 vCPUs (AMD EPYC, Intel Xeon).", "melt and quench of the insulator on the channel with PET-MAD, 10 runs (211 atoms): 468 to 2,856 s each on 16 vCPUs (AMD EPYC, Intel Xeon).", "r²SCAN relaxation of the stack in our DFT code, 10 runs (211 atoms): 147 to 330 s each on 16 vCPUs (AMD EPYC, Intel Xeon)."]}